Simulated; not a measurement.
{"formula": "BaAs2", "space_group": "Pc", "property": "point defect", "of": {"defect": "S on As's site", "site": ["As", "2a", 0.7189, 0.155, 0.2526]}, "method": {"name": "r²SCAN+rVV10 supercell at one k-point, searched from several starting structures in PBEsol, corrected for its size, and set against HSE06's band edges", "program": "VASP 6.6.1, with our DFT code for the band edges and the permittivity, and pydefect 0.10.1 for the correction", "known_error": "Twenty donors' levels were 0.15 eV from measured ones on average, but the seven deeper than 0.1 eV were 0.4 off and the worst 1.4; formation energies were 0.5 eV off for Schottky and Frenkel pairs, nearly all in halides, and a like calculation of neutral oxygen vacancies was 0.8 eV off."}, "notes": ["Only the nearest neighbours are listed, so longer bonds may be left out."], "caution": "Some of these results are doubtful; see the notes after them.", "values": {"host_band_gap_eV": 0.82, "stable_charges": [1, -1], "further_charges_may_be_stable": true, "transition_levels": [{"charges": "+1/-1", "above_valence_band_eV": 0.55, "below_conduction_band_eV": 0.27}], "formation_energy_with_fermi_level_at_valence_band_top_eV": {"+1": 1.47, "0": 2.02, "-1": 2.58}, "formation_energy_with_fermi_level_in_mid_gap_eV": 1.88, "growth_for_these_energies": {"favours_the_defect": "most", "chemical_potentials_from_elements_at_0_K_eV": {"S": -2.32, "As": -0.2}, "in_equilibrium_with": ["solid BaAs₃ from the Materials Project", "solid BaS from the Materials Project"]}, "capture_of_a_carrier": {"charge_before": -1, "captures": "hole", "zero_phonon_line_eV": 0.55, "relaxation_energy_eV": 0.23, "mean_phonon_energy_meV": 16, "huang_rhys_factor": null, "classical_barrier_to_nonradiative_capture_eV": 0.12, "emission_peak_if_radiative_eV": 0.33, "emission_width_at_300_K_eV": 0.26}}, "structure": {"cell": {"a": 6.58, "b": 12.606, "c": 8.099, "beta": 127.96}, "sites": [["Ba", "2a", 0, 0.0771, 0], ["Ba", "2a", 0.2791, 0.2741, 0.5697], ["Ba", "2a", 0.5516, 0.4163, 0.2027], ["As", "2a", 0.1051, 0.4885, 0.2394], ["As", "2a", 0.4305, 0.0777, 0.9055], ["As", "2a", 0.5727, 0.1083, 0.4622], ["As", "2a", 0.7189, 0.155, 0.2526], ["As", "2a", 0.8529, 0.3439, 1.0026], ["As", "2a", 0.898, 0.3467, 0.7138]], "relaxed_in": "r²SCAN+rVV10", "starting_structure": "a measured one from the Crystallography Open Database"}, "ground_state": {"method": "r²SCAN+rVV10", "program": "our DFT code", "energy_above_hull_meV_per_atom": 0, "magnetic_order": "none"}, "notes_on_the_results": {"notes": ["Charges from +1 to −1 were calculated, in a supercell of 54 atoms whose images lie 10.4 Å apart. There, at one mean-value k-point, away from Γ, VASP relaxed 14 defect structures with PBEsol, and then, with r²SCAN+rVV10, the best at each charge that the defect held. A relaxation stops, often at its first step in the second functional, once it is predicted to gain under 4 meV more in the first or 8 meV in the second, and that gain is counted. One that runs out of steps may have up to 50 meV left. The size correction (after Kumagai and Oba) uses a static permittivity of 16 to 22 by axis. Of three sites it is on the one that is lowest at a charge of +1, by 0.08 and 0.19 eV in PBEsol. Its other charges were started only there, and on another site its levels may differ. Of the six sites that As has, only three were calculated.", "Aligned by the mean electrostatic potential, HSE06's valence-band top lies 0.19 eV below r²SCAN+rVV10's, and its conduction-band bottom 0.13 eV above r²SCAN+rVV10's, whose gap is 0.50 eV with the supercell's settings. Unless it is said below, a deep level stays put while those edges move, so its depth changes by that edge's shift.", "The level (+1/−1) takes more than one electron at once, but there the charge 0 lies 0.00 eV higher, so near that a negative U isn't shown.", "At a charge of +1, it has 2 As at 2.32 to 2.39 Å, where As had 2 As at 2.43 to 2.48 Å. At a charge of −1, it has 1 As at 2.30 Å, where As had 2 As at 2.43 to 2.48 Å (of which 1 As is now 3.49 Å away), and lies 0.8 Å off the site, and one Ba atom has moved 1.1 Å towards the defect's site.", "At a charge of −1 the defect can capture a hole from the valence-band top, which frees 0.55 eV. The atoms then move, by 12.5 amu^½ Å in mass-weighted distance, and give 0.23 eV to phonons, so the emission peaks at 0.33 eV. Of that relaxation, 0.05 eV is the correction for the cell's size, mostly for the ions' polarisation beyond it. The motion and its forces are only those within the cell. By the forces that set off that motion, the phonons' mean energy is 16 meV, and so the Huang–Rhys factor is 14. That makes the band 0.14 eV wide at half its height in the cold, and 0.26 eV at 300 K. The two states' parabolas cross 0.12 eV up, which is the classical barrier to capture without light. Any error in HSE06's gap passes into these energies. This capture is at the level (0/−1), 0.55 eV above the valence-band top and 0.27 eV below the conduction-band bottom. That isn't among the levels above, since the state at a charge of 0 misses being stable by 0.00 eV where it comes nearest. In that state, with one unpaired electron and 50% of the atoms' spin on one As, it has 1 As at 2.32 Å, where As had 2 As at 2.43 to 2.48 Å (of which 1 As is now 3.03 Å away), and lies 0.4 Å off the site. Stiff modes rule the phonons' mean energy, and far softer ones the atoms' motion, so that Huang–Rhys factor can't be trusted. In our tests in GaN, this method's emission peaks were 0.15 to 0.9 eV too low.", "Not every starting structure settled in the search for a distortion that traps an electron at a charge of +1, so a lower state at a charge of 0 may have been missed.", "The remaining notes are on the crystal's structure and ground state.", "At its size, the gap in r²SCAN+rVV10 is typically 20 to 40% too narrow, by our tests, and can be under half the real one."]}, "run_times": {"this_property": ["Our DFT code, r²SCAN single point (18 atoms, 18 k-points): 29 s on 4 vCPUs (AMD EPYC).", "Our DFT code, r²SCAN single point (18 atoms, 80 k-points): 26 s on 16 vCPUs (AMD EPYC).", "Our DFT code, r²SCAN single point with band energies, 2 runs (18 atoms, 48 k-points): 47 s (bands at 21 k-points) and 56 s (bands at 108 k-points) on 16 vCPUs (AMD EPYC).", "Our DFT code, r²SCAN single point with band energies (18 atoms, 40 k-points, bands at 4 k-points): 43 s on 4 vCPUs (AMD EPYC).", "Our DFT code, HSE06 single point with band energies (18 atoms, 32 k-points, bands at 5 k-points): 5.3 min on 32 vCPUs (AMD EPYC).", "Our DFT code, r²SCAN DFPT Γ-point phonons, permittivity and Born charges with their ground state (18 atoms, 80 k-points, 196-point k-mesh for the density and further k-points of its own for the field's response): 11 min on 16 vCPUs (AMD EPYC).", "pydefect, finite-size charge corrections, 17 runs: 2 to 3 s each on 4 vCPUs, summing to 38 s.", "Its runs, timed or not, include those on the perfect crystal, and any on an element, but not those behind its hull of competing phases."]}}